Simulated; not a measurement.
{"formula": "In4SbAs3", "space_group": "P-43m", "property": "dilute substitutional solute", "of": {"solute": "V"}, "method": {"name": "r²SCAN+rVV10 supercell, relaxed in a fixed cell and corrected for its strain", "program": "dft", "known_error": "In pure non-magnetic metals, plain r²SCAN missed 22 measured heats of solution by 0.13 eV on average and up to 0.5, 32 changes of volume by 0.6 Å³ and up to 3.8, with transition metals' the worst, and 18 bindings with a vacancy by 0.07 eV and up to 0.2, and all three heats at saturation were 0.3 to 0.7 eV too high; no compound was checked."}, "notes": ["One atom of V took the place of one of In or As or Sb in a supercell of 48 atoms that repeats every 10.7 Å, and the atoms were relaxed in the fixed cell. Each of three unlike sites was calculated.", "No site between the atoms was calculated. Each relaxation kept its starting symmetry, so a lower form with less would have been missed. Zero-point motion and the entropy of vibrations are left out.", "The values leave out spin–orbit coupling."], "caution": "Some of these results are doubtful; see the notes after them.", "structure": {"cell": {"a": 6.195}, "sites": [["In", "4e", 0.2582, 0.2582, 0.2582], ["Sb", "1a", 0, 0, 0], ["As", "3c", 0, 0.5, 0.5]], "relaxed_in": "r²SCAN+rVV10", "starting_structure": "an ordered model of a disordered alloy, made by putting other elements into a structure from the Materials Project or the Crystallography Open Database and relaxing it with the learned potential PET-OMat"}, "values": {"replaces": "In", "heat_of_solution_from_its_element_eV": 0.3, "chemical_potential_of_the_replaced_atom_for_that_heat_from_its_element_eV": -0.4, "heat_of_solution_at_saturation_eV": 1.32, "change_of_volume_Å3_per_solute_atom": -12.1, "solute_moment_μB": 1.9}, "ground_state": {"method": "r²SCAN+rVV10", "program": "dft", "energy_above_hull_meV_per_atom": 18, "magnetic_order": "none"}, "notes_on_the_results": {"notes": ["Its heat of solution on In is 0.30 eV, counted from bcc V (space group Im-3m). That is for the growth of the host that favours the solute most, with a chemical potential, counted from the element at 0 K, of −0.40 eV for In, in equilibrium with elemental Sb and solid InAs from the Materials Project. It would be 3.33 eV on As and 3.78 eV on Sb, in the growth that favours each. So those differences aren't site preferences. In a growth in which the host is poorest in In, the V prefers the site of In to that of As by 3.43 eV. In a growth in which the host is poorest in As, the V prefers the site of In to that of As by 2.63 eV. In a growth in which the host is poorest in Sb, the V prefers the site of In to that of As by 2.63 eV. At saturation the heat on In is 1.32 eV, with chemical potentials, counted from the elements at 0 K, of −0.62 eV for V and 0.00 eV for In, in equilibrium with solid InSb from the Materials Project and solid VAs from the Materials Project. The higher that is, the less dissolves.", "Relaxing moves the nearest atoms: 3 As by 0.13 Å inwards on average; 1 Sb by 0.21 Å inwards. By the cell's stress and the host's bulk modulus, each atom of V would shrink the crystal by 12.1 Å³, or 41% of a mean atom's volume. For the fixed cell's strain, 0.01 eV has been taken off its energy there. The V has a moment of 1.87 μB. A real solute's may fluctuate or be screened, which this calculation can't show, and its size and heat depend on it. The cell has a net moment of 2.00 μB, along the solute's.", "Only the neutral solute was calculated. The host's bands only touch or overlap slightly, so the real crystal may have a gap, and a charged solute may then cost less.", "The remaining notes are on the crystal's structure and ground state.", "The ground state's bands, in r²SCAN+rVV10, touch or overlap only slightly, and that functional can close a real gap."]}, "run_times": {"this_property": ["Choice of a supercell: 2 s on 16 vCPUs (Intel Xeon).", "r²SCAN+rVV10 single point, 3 runs (8 atoms, 882 k-points): 61 to 91 s each on 4 vCPUs (AMD EPYC), summing to 3.6 min.", "r²SCAN+rVV10 single point, 3 runs (48 atoms, 16 k-points, spin-polarised): 70 to 87 s each on 16 vCPUs (AMD EPYC), summing to 3.8 min.", "r²SCAN+rVV10 single point, 3 runs (48 atoms, 147 k-points, spin-polarised): 5.2 to 8.4 min each on 32 vCPUs (AMD EPYC), summing to 20 min.", "r²SCAN+rVV10 relaxation in a fixed cell, 9 runs (48 atoms, 16 k-points): from 46 s (4 steps) to 4.8 min (spin-polarised, 12 steps) on 16 vCPUs (AMD EPYC), summing to 17 min.", "Together these used 16 vCPU-hours.", "Its runs, timed or not, include those on the perfect crystal, but not any shared ones behind its elements' energies and its competing phases."]}}